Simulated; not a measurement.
{"formula": "Li3PtRh3O8", "space_group": "R-3m", "property": "refractive index and optical absorption", "method": {"name": "r²SCAN by independent particles, moved to HSE06's gap, without excitons, local fields, phonons or spin–orbit coupling", "program": "dft", "known_error": "In our tests on 54 crystals with direct gaps over 1.2 eV, it missed the refractive index measured below the gap by 3% on average, while Abbe numbers were about a quarter too high, and absorption near the edge was often only half the measured."}, "notes": ["If p, d or f levels of Pt form a band edge, spin–orbit coupling mixes them, which can brighten a weak or forbidden transition, though not one that parity forbids.", "If this gap lies between the filled and the empty d levels of Pt and Rh, excitations within that shell can absorb light far below it.", "The onsets share the error of HSE06's gap. In our tests on 13 compounds of Ru, Rh or Os without moments, to which it gave under 2.3 eV, HSE06's gap was always wider than the measured one, by 0.35 eV on average.", "Coordinates of k are in the reciprocal axes of the conventional cell.", "The remaining notes are on the crystal's structure and ground state.", "In our tests on compounds of Rh, Ir, Pd, Pt or Au with oxygen or a halogen, the gap in r²SCAN was typically 30 to 50% narrower than HSE06's, which may itself be too wide."], "structure": {"cell": {"a": 6.108, "c": 14.207}, "sites": [["Li", "9d", 0.5, 0, 0.5], ["Pt", "3a", 0, 0, 0], ["Rh", "9e", 0.5, 0, 0], ["O", "6c", 0, 0, 0.2575], ["O", "18h", 0.1635, 0.8365, 0.0736]], "relaxed_in": "r²SCAN", "starting_structure": "a calculated one from the Alexandria database"}, "values": {"refractive_index_at_long_wavelengths": 2.39, "electronic_permittivity": 5.71, "refractive_index_at_589_nm": 2.5, "refractive_index_at_589_nm_by_polarisation": {"across c": 2.63, "along c": 2.24}, "birefringence_at_long_wavelengths": 0.341, "birefringence_at_589_nm": 0.391, "abbe_number": 16, "onset_of_direct_absorption_at_1_per_μm_eV": 3.31, "onset_above_band_gap_eV": 0.02, "onset_of_direct_absorption_at_10_per_μm_eV": 3.61, "direct_absorption_at_589_nm_per_μm": 0, "efficiency_of_an_ideal_solar_cell_0.5_μm_thick_by_direct_absorption_percent": 2.1}, "ground_state": {"method": "r²SCAN", "program": "dft", "energy_above_hull_meV_per_atom": 42, "magnetic_order": "none"}, "notes_on_the_results": {"notes": ["Every transition is moved up by 1.49 eV, which makes the least direct gap 3.29 eV, as in HSE06. That is also its band gap.", "The transition across r²SCAN's least direct gap, at a point near k = (0, 0.44, 0.99), is weak: its Kane energy 2|p|²/m is 0.08 eV, as a mean over polarisations (0.06 across c and 0.11 along c). The first transition at that point whose mean Kane energy is 1 eV or more lies 3.03 eV higher.", "The polarisations' onsets lie close together: their spread, from where one reaches 1 per μm to where all do, is 0.02 eV.", "Up to 10 eV, the mean ε₂, smoothed by 0.1 eV, has 5 peaks, of which the lowest in energy and the most prominent are 6.9 at 4.4 eV, 8.2 at 6.4 eV, 9.6 at 7.5 eV and 9.0 at 8.3 eV."]}, "run_times": {"this_property": ["HSE06 single point with band energies (15 atoms, 4×4×4 k-mesh, bands at 2 k-points): 24 s on 16 vCPUs (Intel Xeon).", "r²SCAN single point with independent-particle optics (15 atoms, 5×5×5 k-mesh, 121 bands, k·p interpolation between the k-points): 94 s on 4 vCPUs (Intel Xeon).", "r²SCAN single point with independent-particle optics (15 atoms, 5×5×5 k-mesh, 1 k-point for the optics, 41 empty bands): 21 s on 4 vCPUs (Intel Xeon).", "Together these used 14 vCPU-minutes."]}}